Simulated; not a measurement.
{"formula": "TaV2Ga", "space_group": "P4/mmm", "property": "electric field gradients and quadrupole couplings", "method": {"name": "r²SCAN", "program": "dft", "known_error": "In our tests on 74 crystals, none a known magnet or with a U, 83 quadrupole couplings lay typically 10% from the measured ones, but small ones can be far off, and in four salts with nearly degenerate d orbitals Fe's Mössbauer splittings were mostly 1.6 to 3 times too large."}, "notes": ["The gradients are for atoms at rest. Vzz is the tensor's principal value of largest size. A coupling is the size of eQVzz/h, for the isotope's tabulated quadrupole moment Q (Stone, IAEA, INDC(NDS)-0833, 2021).", "Spin–orbit coupling is left out, which can move the gradients at and beside Ta. In our tests it moved some heavy elements' by next to nothing, and Bi's in Bi₂Se₃ by over half.", "The gradients are those of the magnetic state, whose order, uneven filling of the orbitals or slight distortion can give a site a gradient or an asymmetry that the structure's symmetry forbids. Where it makes a site's atoms differ, the largest is given. An NQR line leaves out the hyperfine field of that order, which would split it.", "The remaining notes are on the crystal's structure and ground state.", "r²SCAN can give a metal moments that are too large, or that the real one lacks, and can choose the wrong order.", "r²SCAN's large moments on V made several metals' volumes over 5% too large in our tests."], "caution": "Some of these results are doubtful; see the notes after them.", "values": {"sites": {"Ta": {"Vzz_1e21_V_per_m2": -19.7, "asymmetry": 0.0, "isotope": "181Ta", "quadrupole_coupling_size_MHz": 1514, "highest_NQR_line_MHz": 324}, "V": {"Vzz_1e21_V_per_m2": -3.98, "asymmetry": 0.91, "isotope": "51V", "quadrupole_coupling_size_MHz": 5.01, "highest_NQR_line_MHz": 0.978}, "Ga": {"Vzz_1e21_V_per_m2": 3.8, "asymmetry": 0.0, "Vzz_axis": "along c", "isotope": "69Ga", "quadrupole_coupling_size_MHz": 15.7, "highest_NQR_line_MHz": 7.85}}}, "structure": {"cell": {"a": 4.271, "c": 3.327}, "sites": [["Ta", "1a", 0, 0, 0], ["V", "2e", 0, 0.5, 0.5], ["Ga", "1c", 0.5, 0.5, 0]], "relaxed_in": "r²SCAN", "starting_structure": "a calculated one from the Alexandria database"}, "ground_state": {"method": "r²SCAN", "program": "dft", "energy_above_hull_meV_per_atom": 42, "magnetic_order": "antiferromagnetic"}, "notes_on_the_results": {"notes": ["By Löwdin's projections, Ga's p orbital along the axis of Vzz holds 0.83 electrons, and the two across it 0.98 each on average. These counts move charge from anions to cations, so they compare only between sites with like neighbours, and to about 0.03 electron. In our tests an imbalance of under 0.2 electron followed the gradient poorly.", "At Ta and V, a coarser mesh of k-points may change the gradient by up to a quarter, or by 0.04 × 10²¹ V/m² where it is small.", "Where the asymmetry is near 1, Vzz's sign and axis say little."]}, "run_times": {"this_property": ["r²SCAN single point with electric field gradients, 2 runs (8 atoms, spin-polarised): 41 s (1,536 k-points) and 88 s (3,136 k-points) on 16 vCPUs (Intel Xeon).", "r²SCAN single point (8 atoms, 720 k-points, spin-polarised): 1.7 min on 4 vCPUs (Intel Xeon).", "Together these used 41 vCPU-minutes."]}}